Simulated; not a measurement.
{"formula": "InAs", "crystal": "InAs", "space_group": "F-43m", "property": "how much a point defect lowers the lattice thermal conductivity", "of": {"defect": "Li on In's site", "site": "4a (0, 0, 0)", "charge": -2, "unpaired_electrons": 0, "guest's_distance_from_that_site_in_r²SCAN_Å": 0.0, "masses_amu": {"Li": 6.9, "In": 114.8}, "1e20_per_cm3_as_percent_of_the_atoms": 0.29}, "series": ["Defects on In's site in InAs, at a charge of −2, as scatterers of heat", "Li on In's site in InAs, at each charge, as a scatterer of heat", "Li on In's site in different crystals, at a charge of −2, as a scatterer of heat"], "method": {"programs": "VASP 6.6.1 for the forces, phono3py 4.13 for three-phonon scattering and the Boltzmann equation, FourPhonon 1.3 for four-phonon scattering, and our own scripts for the sum over the three lowest branches, isotope scattering (by Tamura's formula), relaxations, force constants and T-matrix", "steps": ["The defect's spin and starting structure were taken from a separate search of ours in VASP, among several structures. By that search's energies in r²SCAN+rVV10, set against HSE06's band edges, this is its stable charge for Fermi levels from 0.09 to 0.43 eV above the valence-band top, in a gap of 0.43 eV.", "It was relaxed in r²SCAN in supercells of 64 and 216 sites, and from r²SCAN's structure in HSE06 and in PBEsol in 64, each at that method's own lattice constants, in a uniform background charge. Since one k-point can distort a defect in the small supercell, r²SCAN relaxed it there with 4 symmetric ones, and the force that one alone then leaves was taken out of the other two methods' relaxations. Its distances and stretching constants are given for the large supercell in r²SCAN, and for the small one in the other two.", "In each of those, force constants were calculated for the guest and its first neighbours, and for any far-moved or spin-bearing atoms and their neighbours, by moves of ±0.02 Å, with symmetry used for equivalent atoms. In r²SCAN's small supercell that was done for the nearest 17 atoms, out to about the second neighbours, and every method takes the outer ones' part from there. HSE06 and PBEsol take the change from the small supercell to the large one from r²SCAN. Further out, to about 12 Å, the change in the force constants comes from the defect's strain and the pure crystal's third-order constants.", "Each phonon's rate of scattering is the T-matrix's, which holds to all orders for one defect in an endless crystal (after Mingo and others, 2010). It's averaged over the defect's orientations, multiplied by the concentration, and added to the phonon's other rates. A rate that is given for a frequency is a weighted mean over the phonons within about 12% of it, each scaled to it as the fourth power (or within about 20% and as the square, for the pure crystal's). So near a sharp resonance it can be far from the rate at that very frequency. Mass and bonds interfere, so their separate parts don't add up to the whole. A resonance here is a frequency at which one scattering channel's phase shift rises through an odd multiple of π/2, where that channel scatters as strongly as it can. It may be sharp or very broad, and is counted only if the shift goes on by at least 0.1π before it falls back. The shifts are found with the crystal's spectrum smoothed over about 0.2% of its highest frequency, so a resonance that needs a sharper feature of that spectrum, such as a flat band's edge, isn't counted. In 200 tests on coarser grids of frequencies and wavevectors, 96% gave the same result within 3%. In the others the lowest resonance moved by up to 60%, or was found on only one grid.", "The pure crystal was relaxed in each method, at 0 K and with no thermal expansion. HSE06's was relaxed in r²SCAN with the hybrid's change in the forces and stress added, as found in a supercell of 64 atoms.", "Its harmonic force constants come from moving each atom by ±0.02 Å, in r²SCAN in a supercell of 216 atoms. HSE06's and PBEsol's are those, plus the method's own difference from r²SCAN in 64 atoms. Each supercell has one k-point, away from Γ, and a cutoff of 420 eV. The host's In has its d shell in the PAW core. The dipoles' long-range part has VASP's Born charges in PBEsol, and the electronic permittivity in HSE06 from our DFT code. It's multiplied by 1.01 in HSE06 and 0.86 in PBEsol, as fitted to their distant force constants.", "Its third- and fourth-order constants were fitted to the forces in small, randomly shaken supercells, in r²SCAN and in PBEsol. HSE06 has no fit of its own. It takes r²SCAN's, with the third order multiplied by 1.03, the ratio of the two methods' cubic forces in one shaken supercell.", "The conductivity is the lattice's alone, with three-phonon, four-phonon and natural isotope scattering, and is a mean over directions unless one is named. Relaxation times were summed over a mesh of 29,791 wavevectors, except in the three lowest branches, which our own script summed over 6,000 distinct ones that crowd towards Γ. There the three- and four-phonon rates are interpolated, with the three-phonon ones near Γ calculated on meshes two and four times as fine. For longer waves than were calculated, both are taken to fall as the square of the frequency. What the full solution of the Boltzmann equation adds to the relaxation times' result was taken from a mesh of 9,261 wavevectors, and the tunnelling between branches was added."], "known_error": "This method missed our pass mark against measurements at 300 K. For 11 impurities that give few free carriers, r²SCAN's added thermal resistivity is typically off by a factor of 1.6, either way, where the mark was 1.5. The worst three are off by 2.5 to 3, and the conductivity itself typically by 22%. Of 21 pairs of their samples that differ clearly, 15 are in the right order. A twelfth impurity gave no result. It's much worse for dopants that give free carriers. For five in Si, 3C-SiC and GaN, the measured added resistivity is typically four times r²SCAN's, and can be far more, probably because the carriers' own scattering is left out. So these values aren't those of a crystal with that many free carriers. The change in the force constants is cut off beyond the nearest atoms, in every method alike. Against r²SCAN's own forces for a frozen sound wave, on ten dopants, that put the bonds' part of the scattering off by about 10% in the middle of the acoustic band, and by a typical factor of 1.5 (2.7 at worst) at the lowest frequencies tested, either way. Against published calculations of 12 defects, r²SCAN's added resistivity is within 40% for nine. For three shallow dopants it's about two to four times smaller than theirs, which we haven't explained."}, "results": {"r²SCAN": {"mean_conductivity_at_300_K_without_free_carriers_W_per_m_K": {"pure": 25.3, "1e17 per cm³": 25.3, "1e18 per cm³": 24.9, "1e19 per cm³": 22.3, "1e20 per cm³": 13.7, "1e21 per cm³": 6.11}, "defects_per_cm3_that_lower_it_by": {"a tenth": 8.2e+18, "half": 1.3e+20}, "with_1e20_defects_per_cm3": {"fall_at_300_K_percent": 46, "added_thermal_resistivity_at_300_K_m_K_per_kW": 33, "conductivity_at_300_K_with_part_of_the_scattering_W_per_m_K": {"the change of mass alone": 19.7, "the change of the bonds alone": 14.1}, "other_conductivities_W_per_m_K": {"at 200 K": {"pure": 42.9, "with_defects": 19.0}, "at 400 K": {"pure": 17.5, "with_defects": 10.8}, "at 600 K": {"pure": 10.3, "with_defects": 7.44}, "with boundaries that limit free paths to 20 nm, at 300 K": {"pure": 3.37, "with_defects": 2.5}, "with boundaries that limit free paths to 100 nm, at 300 K": {"pure": 7.73, "with_defects": 4.6}, "with boundaries that limit free paths to 1000 nm, at 300 K": {"pure": 16.4, "with_defects": 8.24}}, "below_which_half_of_the_heat_is_carried_by_relaxation_times_at_300_K": {"frequency_THz": {"pure": 1.1}, "free_path_nm": {"pure": 420}}, "mean_scattering_rates_of_phonons_at_300_K_per_ns": {"0.5 THz": {"by_the_defects": 0.22, "by_their_mass_alone": 0.052, "by_their_bonds_alone": 0.18, "in_the_pure_crystal": 2.8}, "1 THz": {"by_the_defects": 7.0, "by_their_mass_alone": 1.0, "by_their_bonds_alone": 7.9, "in_the_pure_crystal": 5.0}, "1.5 THz": {"by_the_defects": 44, "by_their_mass_alone": 8.9, "by_their_bonds_alone": 50, "in_the_pure_crystal": 29}, "2 THz": {"by_the_defects": 73, "by_their_mass_alone": 48, "by_their_bonds_alone": 42, "in_the_pure_crystal": 100}}}, "lowest_resonance": {"frequency_THz": 2.3}, "the_guest's_neighbours": [{"to": "4 As", "distance_Å": 2.51, "stretching_constant_eV_per_Å2": 2.5}], "In's_neighbours_in_the_pure_crystal": [{"to": "4 As", "distance_Å": 2.65, "stretching_constant_eV_per_Å2": 5.2}], "principal_stiffnesses_against_moving_that_atom_alone_eV_per_Å2": {"Li": [3.5, 3.5, 3.5], "In in the pure crystal": [8.2, 8.2, 8.2]}}, "HSE06": {"mean_conductivity_at_300_K_without_free_carriers_W_per_m_K": {"pure": 28.4, "1e17 per cm³": 28.4, "1e18 per cm³": 28.0, "1e19 per cm³": 25.0, "1e20 per cm³": 15.1, "1e21 per cm³": 6.63}, "defects_per_cm3_that_lower_it_by": {"a tenth": 7.8e+18, "half": 1.2e+20}, "with_1e20_defects_per_cm3": {"fall_at_300_K_percent": 47, "added_thermal_resistivity_at_300_K_m_K_per_kW": 31, "conductivity_at_300_K_with_part_of_the_scattering_W_per_m_K": {"the change of mass alone": 22.1, "the change of the bonds alone": 15.4}, "other_conductivities_W_per_m_K": {"at 200 K": {"pure": 47.7, "with_defects": 20.8}, "at 400 K": {"pure": 19.9, "with_defects": 12.0}, "at 600 K": {"pure": 11.9, "with_defects": 8.32}, "with boundaries that limit free paths to 20 nm, at 300 K": {"pure": 3.5, "with_defects": 2.59}, "with boundaries that limit free paths to 100 nm, at 300 K": {"pure": 8.21, "with_defects": 4.84}, "with boundaries that limit free paths to 1000 nm, at 300 K": {"pure": 18.0, "with_defects": 8.88}}, "below_which_half_of_the_heat_is_carried_by_relaxation_times_at_300_K": {"frequency_THz": {"pure": 1.1}, "free_path_nm": {"pure": 470}}, "mean_scattering_rates_of_phonons_at_300_K_per_ns": {"0.5 THz": {"by_the_defects": 0.19, "by_their_mass_alone": 0.046, "by_their_bonds_alone": 0.15, "in_the_pure_crystal": 2.5}, "1 THz": {"by_the_defects": 5.3, "by_their_mass_alone": 0.87, "by_their_bonds_alone": 5.7, "in_the_pure_crystal": 4.1}, "1.5 THz": {"by_the_defects": 40, "by_their_mass_alone": 7.2, "by_their_bonds_alone": 56, "in_the_pure_crystal": 23}, "2 THz": {"by_the_defects": 70, "by_their_mass_alone": 44, "by_their_bonds_alone": 42, "in_the_pure_crystal": 88}}}, "lowest_resonance": {"frequency_THz": 2.4}, "the_guest's_neighbours": [{"to": "4 As", "distance_Å": 2.51, "stretching_constant_eV_per_Å2": 2.4}], "In's_neighbours_in_the_pure_crystal": [{"to": "4 As", "distance_Å": 2.65, "stretching_constant_eV_per_Å2": 5.3}], "principal_stiffnesses_against_moving_that_atom_alone_eV_per_Å2": {"Li": [3.5, 3.5, 3.5], "In in the pure crystal": [8.4, 8.4, 8.4]}}, "PBEsol": {"mean_conductivity_at_300_K_without_free_carriers_W_per_m_K": {"pure": 21.6, "1e17 per cm³": 21.5, "1e18 per cm³": 21.2, "1e19 per cm³": 18.6, "1e20 per cm³": 11.1, "1e21 per cm³": 4.98}, "defects_per_cm3_that_lower_it_by": {"a tenth": 6.5e+18, "half": 1.1e+20}, "with_1e20_defects_per_cm3": {"fall_at_300_K_percent": 48, "added_thermal_resistivity_at_300_K_m_K_per_kW": 43, "conductivity_at_300_K_with_part_of_the_scattering_W_per_m_K": {"the change of mass alone": 17.0, "the change of the bonds alone": 11.3}, "other_conductivities_W_per_m_K": {"at 200 K": {"pure": 37.1, "with_defects": 15.5}, "at 400 K": {"pure": 14.6, "with_defects": 8.65}, "at 600 K": {"pure": 8.51, "with_defects": 5.95}, "with boundaries that limit free paths to 20 nm, at 300 K": {"pure": 3.21, "with_defects": 2.3}, "with boundaries that limit free paths to 100 nm, at 300 K": {"pure": 7.06, "with_defects": 3.97}, "with boundaries that limit free paths to 1000 nm, at 300 K": {"pure": 14.2, "with_defects": 6.67}}, "below_which_half_of_the_heat_is_carried_by_relaxation_times_at_300_K": {"frequency_THz": {"pure": 1.0}, "free_path_nm": {"pure": 360}}, "mean_scattering_rates_of_phonons_at_300_K_per_ns": {"0.5 THz": {"by_the_defects": 0.37, "by_their_mass_alone": 0.062, "by_their_bonds_alone": 0.33, "in_the_pure_crystal": 3.2}, "1 THz": {"by_the_defects": 18, "by_their_mass_alone": 1.3, "by_their_bonds_alone": 31, "in_the_pure_crystal": 7.5}, "1.5 THz": {"by_the_defects": 58, "by_their_mass_alone": 15, "by_their_bonds_alone": 51, "in_the_pure_crystal": 40}, "2 THz": {"by_the_defects": 68, "by_their_mass_alone": 41, "by_their_bonds_alone": 48, "in_the_pure_crystal": 110}}}, "lowest_resonance": {"frequency_THz": 2.2}, "the_guest's_neighbours": [{"to": "4 As", "distance_Å": 2.49, "stretching_constant_eV_per_Å2": 2.6}], "In's_neighbours_in_the_pure_crystal": [{"to": "4 As", "distance_Å": 2.65, "stretching_constant_eV_per_Å2": 5.2}], "principal_stiffnesses_against_moving_that_atom_alone_eV_per_Å2": {"Li": [3.5, 3.5, 3.5], "In in the pure crystal": [7.9, 7.9, 7.9]}}}, "agreement": "At 300 K, 1e20 of these defects per cm³ lower the mean conductivity by 46% in r²SCAN, 47% in HSE06 and 48% in PBEsol. So the methods roughly agree on the added resistivity, whose largest value is 1.40 times the smallest. Beside that of the In that it replaces, the guest's mean stiffness is 57% lower in r²SCAN, 59% lower in HSE06 and 55% lower in PBEsol. In every method the change of the bonds alone scatters more than that of mass. The lowest resonance is at 2.3 THz in r²SCAN, 2.4 THz in HSE06 and 2.2 THz in PBEsol.", "structure": {"host": {"cell_in_Å": {"r²SCAN": {"a": 6.131}, "HSE06": {"a": 6.109}, "PBEsol": {"a": 6.123}}, "sites_in_r²SCAN": [["In", "4a", 0.0, 0.0, 0.0], ["As", "4c", 0.25, 0.25, 0.25]], "starting_structure": "a measured one from the Crystallography Open Database"}, "the_guest's_place_in_r²SCAN_as_fractions_of_the_cell": [0.0, 0.0, 0.0], "nearby_atoms_in_r²SCAN_in_Å_from_the_guest_with_x_along_a_and_y_in_the_plane_of_a_and_b": [["Li", 0.0, 0.0, 0.0], ["As", 1.45, 1.45, 1.45], ["As", -1.45, -1.45, 1.45], ["As", -1.45, 1.45, -1.45], ["As", 1.45, -1.45, -1.45], ["In", 3.02, 3.02, 0.07], ["In", -3.02, -3.02, 0.07], ["In", -3.02, 0.07, -3.02], ["In", -0.07, 3.02, -3.02], ["In", 3.02, 0.07, 3.02], ["In", -0.07, -3.02, 3.02], ["In", 3.02, -3.02, -0.07], ["In", 0.07, -3.02, -3.02], ["In", 3.02, -0.07, -3.02], ["In", -3.02, 3.02, -0.07], ["In", -3.02, -0.07, 3.02], ["In", 0.07, 3.02, 3.02]]}, "notes": {"on all the methods": ["These values are for this defect alone, spread at random, with no clusters or precipitates. The higher concentrations may be far more than the crystal can dissolve.", "A charged defect comes with free carriers or with other defects that balance its charge, and their own scattering is left out, as is any heat that carriers conduct. For a shallow dopant, the free carriers can scatter more than the dopant does.", "The charge's pull on the ions is included only within the supercell. In 16 tests in r²SCAN, carrying it on to 11 Å by Coulomb's law typically raised the added resistivity by about 10% (from −4 to +21%), so it's probably a little low here, unless other charges screen that pull. The rates at the lowest frequencies typically rose by half, and at most nearly threefold, while some others fell. In 56 more tests it moved the lowest resonance by over 10% in about a tenth, and at most by a factor of two.", "Spin–orbit coupling is left out.", "In r²SCAN, the added resistivity at 1e20 per cm³ changes by 2% without the finest mesh of wavevectors, by relaxation times, and by 26% if the second neighbours' own force constants come from the strain alone. So the change in the bonds reaches far, and some of it probably lies beyond the atoms that were moved.", "The pure crystal's band gap closes, or nearly so, at Γ in r²SCAN and PBEsol. The supercells' k-points avoid Γ, and have a gap.", "The pure crystal's own force constants and scattering rates were calculated once beforehand, in 125 core-hours, which the runs below leave out.", "VASP prints its BRMIX warning once in a charged cell's first, rough run, since that starts from neutral atoms' density. That one is harmless."], "on r²SCAN": ["Left free, it lost some of the symmetry of r²SCAN's structure in the small supercell, but gained under 1 meV by that. The single k-point lacks that symmetry too and is the likely cause, so it was relaxed again with the symmetry held, and that is the structure used."], "on PBEsol": ["Left free, it lost some of the symmetry of r²SCAN's structure in the small supercell, but gained under 1 meV by that. The single k-point lacks that symmetry too and is the likely cause, so it was relaxed again with the symmetry held, and that is the structure used."]}, "run_times": ["r²SCAN relaxation in VASP, 4 runs (64 to 216 atoms): 764 to 1,576 s each on 32 vCPUs (AMD EPYC, Intel Xeon).", "r²SCAN relaxation in VASP (64 atoms): 66 s on 16 vCPUs (AMD EPYC).", "r²SCAN force constants in VASP (64 atoms): 854 s on 16 vCPUs (AMD EPYC).", "the change in the force constants, and the supercell's stability, 4 runs: 1 to 2 s each on 4 vCPUs (AMD EPYC, Intel Xeon).", "r²SCAN force constants in VASP, 2 runs (216 atoms): 1,338 to 1,836 s each on 32 vCPUs (Intel Xeon).", "the T-matrix, and the Boltzmann equation in phono3py, 3 runs: 263 to 364 s each on 16 vCPUs (AMD EPYC).", "the scattering's phase shifts, for any resonances, 3 runs: 85 to 116 s each on 16 vCPUs (AMD EPYC).", "HSE06 relaxation in VASP (64 atoms): 429 s on 16 vCPUs (Intel Xeon).", "HSE06 force constants in VASP (64 atoms): 1,373 s on 16 vCPUs (Intel Xeon).", "PBEsol relaxation in VASP, 3 runs (64 atoms): 227 to 480 s each on 16 vCPUs (AMD EPYC, Intel Xeon).", "PBEsol force constants in VASP (64 atoms): 215 s on 16 vCPUs (AMD EPYC)."]}